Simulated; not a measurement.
{"material": "amorphous Al₂O₃", "defect": "Ge in place of Al", "method": "These results are calculated by density functional theory, in the hybrid HSE06 unless a key names another functional. The film is modelled by 6 periodic cells, with no surface, which were chosen from 8 for a low energy and a wide gap. First the learned potential PET-MAD-S 1.6 quenched them from the melt at about 60 K/ps, with springs to keep hot anions from pairing. r²SCAN then aged each by keeping whichever of over 100 local disturbances lowered it, and r²SCAN+rVV10 relaxed it to zero stress. Plain r²SCAN then relaxed its atoms once more. Each site is a random Al atom of a cell. The film only relaxes about the defect, and isn't melted or annealed with it, so an impurity that was there during growth may be bonded otherwise. Our plane-wave PAW DFT code relaxed each charge at fixed volume and spin, first in r²SCAN (500 eV) from distorted starts and from the neighbouring charges' structures, and then in HSE06 (450 eV) from the best of those, at the k-point (¼, ¼, ¼), with Γ too for the band edges. Spin–orbit coupling and zero-point motion are left out. Charged cells have Kumagai and Oba's correction, and vertical levels that of Gake et al., both in our own code, with the film's dielectric constants from perturbation theory in r²SCAN, at Γ in one to three of its cells.", "known_error": "In our tests, mostly on vacancies, H and main-group guests in oxides and nitrides, a site's thermodynamic level in HSE06 moved by 0.05 eV in VASP at the same structures (root mean square), by 0.2 in a cell four times as large, and by 0.2 with 60% more starts, which moved a mean of six sites by 0.1. Most hardly moved, and a few by 1 eV or more. Those starts moved HSE06's vertical levels by 0.4 eV, and formation energies in both HSE06 and r²SCAN by 0.2, apart from two sites in Si₃N₄. Where we compared them, HSE06's gaps of such cells lay from about 1.5 eV under measured ones (SiO₂ and AlN) to about 1 over (Nb₂O₅), so whether a level near an edge is in a real film's gap isn't settled.", "check_against_measurements": "In HSE06, eleven vertical levels in amorphous oxides were 0.9 eV from measured absorption, photoemission and detrapping energies (root mean square), which misses our bar of 0.6, though an absorption also has the attraction that these leave out. The error in a change was 1.2 eV, against 2.1 for predicting none. HSE06's thermodynamic levels in two silicate glasses failed against redox potentials in melts: under 80% of pairs were in order, and changes were worse than predicting none. A melt compensates each charge and these cells don't, and the errors follow the defect's charge, by about 1 eV for each unit.", "definitions": "A level is the Fermi level at which two relaxed charges are equal in energy, whatever barrier lies between them. A vertical level keeps the atoms of its first charge, and has no attraction between electron and hole. Each method's edges are its own highest filled and lowest empty levels of the same cell with nothing added. They can be tail states, and they and the film's own traps can lie on the miscoordinated atoms that a fast quench leaves. U is the level at which a charge gains an electron less that at which it loses one. It is given only at sites where every carrier is on or beside the defect, and the spin on the Ge changes in both steps with no bond between anions made or broken, so its mean needn't be the difference of the mean levels. A carrier counts as spread if under about half of it lies in a sphere of 15 atoms' volume. So small a cell can't hold a shallow, hydrogen-like state. A state with no unpaired electron is spin-restricted. Each method has its own state of each charge, which is the lowest that it found, except that one with a spread carrier has to be 0.7 eV lower to count, and one with a carrier trapped elsewhere 0.5 eV. Charges that weren't tried can be lower, as the film itself can trap further carriers. A bond is any contact within 0.45 Å of the covalent radii's sum that no third atom bridges at over 80°. Formation energies have the Fermi level at the method's own valence edge, and exchange atoms with Ge and fcc Al. They leave out what the glass itself gained, where undoing the defect shows a gain. If the Ge held all the change, its formal valence would be the charge plus 3. An atom's spin or share is that in its Voronoi cell.", "charges_tried": ["+1", "0", "−1"], "site": "6 of 6", "place_angstrom": [3.55, 9.36, 9.43], "bonds_of_the_Al_that_was_there_in_r2scan": "O at 1.81, O at 1.82, O at 1.86, O at 1.87, O at 1.99 Å", "the_host_cells_atoms_by_number_of_bonds_in_r2scan": {"Al": {"4": 23, "5": 18, "6": 3}, "O": {"2": 2, "3": 60, "4": 4}}, "structure_before_relaxing_made_from_the_r2scan_host": {"lattice_angstrom": [[10.379, -0.126, -0.168], [-0.122, 10.994, 0.298], [-0.164, 0.294, 10.325]], "positions_angstrom": {"Al1": [9.37, 5.5, 9.98], "Al2": [4.65, 4.14, 8.92], "Al3": [6.24, 9.67, 0.53], "Al4": [5.31, 1.0, 8.33], "Al5": [2.15, 4.43, 6.67], "Al6": [9.16, 10.41, 7.39], "Al7": [10.15, 7.38, 1.06], "Al8": [6.72, 7.25, 6.27], "Al9": [5.57, 5.66, 3.26], "Al10": [0.75, 8.6, 6.04], "Al11": [1.83, 10.7, 7.97], "Al12": [1.16, 7.33, 8.89], "Al13": [2.05, 1.73, 5.33], "Al14": [7.47, 1.43, 6.8], "Al15": [10.28, 11.08, 3.56], "Al16": [8.65, 8.2, 3.78], "Al17": [3.04, 5.98, 4.01], "Al18": [3.95, 3.55, 1.84], "Al19": [4.0, 6.62, 7.93], "Al20": [2.92, 0.42, 2.65], "Al21": [7.67, 2.97, 0.29], "Al22": [0.22, 1.63, 0.87], "Al23": [8.01, 4.48, 5.14], "Al24": [8.55, 0.62, 9.44], "Al25": [1.61, 8.7, 3.57], "Al26": [1.1, 4.72, 2.21], "Al27": [7.91, 8.29, 9.04], "Al28": [9.87, 2.8, 3.22], "Al29": [7.86, 5.78, 2.03], "Al30": [0.35, 6.05, 4.68], "Al31": [4.38, 8.55, 2.34], "Al32": [7.7, 0.39, 2.15], "Al33": [0.78, 10.07, 10.88], "Al34": [10.03, 5.36, 7.37], "Al35": [4.69, 3.72, 5.64], "Al36": [6.99, 10.04, 4.84], "Al37": [2.98, 2.4, 10.17], "Al38": [3.97, 9.02, 6.15], "Al39": [5.11, 0.81, 4.88], "Al40": [5.52, 6.89, 0.17], "Al41": [7.06, 4.31, 7.69], "Al42": [6.58, 2.65, 3.2], "Al43": [0.52, 2.28, 8.1], "O44": [4.55, 5.19, 4.71], "O45": [7.18, 8.22, 4.81], "O46": [6.41, 8.48, 9.95], "O47": [0.77, 9.97, 4.61], "O48": [6.97, 5.53, 6.29], "O49": [1.69, 1.3, 7.05], "O50": [0.57, 3.09, 1.83], "O51": [8.92, 2.34, 10.09], "O52": [8.6, 4.95, 8.4], "O53": [5.81, 9.51, 2.21], "O54": [10.44, 4.52, 3.46], "O55": [5.61, 1.06, 6.58], "O56": [8.2, 3.13, 3.87], "O57": [7.76, 3.13, 6.46], "O58": [5.17, 9.98, 5.28], "O59": [2.89, 7.78, 8.69], "O60": [2.81, 4.63, 2.67], "O61": [3.76, 3.77, 0.11], "O62": [8.71, 7.18, 10.12], "O63": [7.9, 10.87, 6.22], "O64": [0.64, 3.85, 7.33], "O65": [8.39, 4.48, 0.94], "O66": [7.63, 10.67, 0.83], "O67": [3.2, 5.08, 7.87], "O68": [5.5, 3.97, 2.48], "O69": [1.29, 2.3, 9.73], "O70": [0.74, 8.18, -0.24], "O71": [4.92, 7.58, 6.72], "O72": [1.93, 5.6, 5.42], "O73": [5.42, 2.56, 4.56], "O74": [4.33, 7.06, 3.25], "O75": [9.32, 1.2, 2.35], "O76": [6.41, 3.8, 9.38], "O77": [3.05, 9.62, 2.83], "O78": [6.94, 1.99, 1.59], "O79": [3.31, 0.85, 4.36], "O80": [7.06, 1.18, 8.53], "O81": [4.19, 8.06, 0.6], "O82": [9.46, 1.14, 7.66], "O83": [2.98, 3.16, 5.77], "O84": [8.5, 10.0, 3.59], "O85": [2.47, 8.45, 5.41], "O86": [6.21, 6.28, 1.62], "O87": [0.34, 5.85, 1.19], "O88": [2.14, 10.47, 9.74], "O89": [10.05, 7.63, 4.68], "O90": [1.61, 6.89, 3.4], "O91": [10.93, 8.78, 1.91], "O92": [3.58, 1.74, 1.61], "O93": [5.32, 3.91, 7.24], "O94": [10.02, 11.2, 10.48], "O95": [4.12, 2.17, 8.88], "O96": [3.39, 10.0, 7.56], "O97": [0.5, 5.73, 9.14], "O98": [4.87, 10.58, 9.69], "O99": [1.16, 11.48, 2.37], "O100": [6.63, 0.63, 3.67], "O101": [5.1, 6.08, 9.18], "O102": [7.79, 7.94, 7.4], "O103": [0.53, 7.24, 7.24], "O104": [0.4, 9.88, 7.29], "O105": [7.31, 5.49, 3.72], "O106": [0.53, 1.77, 4.43], "O107": [8.49, 9.93, 8.92], "O108": [8.81, 7.24, 2.33], "O109": [9.52, 5.26, 5.68], "Ge110": [3.55, 9.36, 9.43]}}, "gap_in_hse06_ev": 5.28, "gap_in_r2scan_ev": 4.16, "levels": [{"charges": "+1/0", "above_valence_edge_in_hse06_ev": 3.36, "below_conduction_edge_in_hse06_ev": 1.91, "above_valence_edge_in_r2scan_ev": 2.41}, {"charges": "0/−1", "above_valence_edge_in_hse06_ev": 2.98, "below_conduction_edge_in_hse06_ev": 2.29, "above_valence_edge_in_r2scan_ev": 2.15}, {"charges": "+1/−1", "above_valence_edge_in_hse06_ev": 3.17, "below_conduction_edge_in_hse06_ev": 2.1, "above_valence_edge_in_r2scan_ev": 2.28}], "vertical_levels": [{"from_charge": "+1", "to_charge": "0", "above_valence_edge_in_hse06_ev": 5.16, "below_conduction_edge_in_hse06_ev": 0.11}, {"from_charge": "0", "to_charge": "+1", "above_valence_edge_in_hse06_ev": 1.37, "below_conduction_edge_in_hse06_ev": 3.91}, {"from_charge": "0", "to_charge": "−1", "above_valence_edge_in_hse06_ev": 4.99, "below_conduction_edge_in_hse06_ev": 0.29}, {"from_charge": "−1", "to_charge": "0", "above_valence_edge_in_hse06_ev": 0.05, "below_conduction_edge_in_hse06_ev": 5.23}], "u_by_charge_in_hse06_ev": {"0": -0.38}, "states_in_hse06": [{"charge": "+1", "unpaired_electrons": 0, "lowest_of_the_charges_tried_at_fermi_levels": "below 3.17 eV", "formation_energy_in_r2scan_ev": 3.25, "correction_included_in_hse06_ev": 0.33, "bonds_of_the_added_Ge": "O at 1.81, O at 1.81, O at 1.84, O at 1.85, O at 1.96 Å", "unpaired_electrons_tried_in_either_method": [0], "starts": {"HSE06": 1, "r²SCAN": 7}, "largest_force_ev_per_angstrom": 0.025, "relaxed_positions_of_atoms_that_moved_over_0.15_angstrom": {"Al33": [0.78, 10.12, 11.03]}}, {"charge": "0", "unpaired_electrons": 1, "carriers": "on or beside the defect", "formation_energy_in_r2scan_ev": 5.66, "bonds_of_the_added_Ge": "O at 1.90, O at 1.93, O at 1.96, O at 2.00, O at 2.10 Å", "atoms_with_most_spin": [{"atom": "Ge110", "spin": 0.44}, {"atom": "O59", "spin": 0.12, "from_the_added_atom_angstrom": 2.0, "bonds": "Al at 1.76, Al at 1.77, Ge at 2.00 Å"}, {"atom": "O98", "spin": 0.11, "from_the_added_atom_angstrom": 1.9, "bonds": "Al at 1.79, Al at 1.80, Ge at 1.93 Å"}], "unpaired_electrons_tried_in_either_method": [1], "starts": {"HSE06": 1, "r²SCAN": 12}, "largest_force_ev_per_angstrom": 0.036, "relaxed_positions_of_atoms_that_moved_over_0.15_angstrom": {"O59": [2.76, 7.71, 8.59], "O96": [3.36, 10.06, 7.4], "O98": [4.89, 10.75, 9.82], "Ge110": [3.72, 9.3, 9.33]}}, {"charge": "−1", "unpaired_electrons": 0, "carriers": "on or beside the defect", "lowest_of_the_charges_tried_at_fermi_levels": "above 3.17 eV", "formation_energy_in_r2scan_ev": 7.81, "correction_included_in_hse06_ev": 0.08, "bonds_of_the_added_Ge": "O at 1.81, O at 1.87, O at 1.92, Al at 2.52 Å", "other_minima": [{"uncorrected_energy_over_this_in_hse06_ev": 0.2, "unpaired_electrons": 0}], "unpaired_electrons_tried_in_either_method": [0, 2], "starts": {"HSE06": 2, "r²SCAN": 19}, "largest_force_ev_per_angstrom": 0.023, "relaxed_positions_of_atoms_that_moved_over_0.15_angstrom": {"Al11": [2.05, 10.61, 7.72], "Al12": [1.12, 7.48, 8.89], "Al20": [2.94, 0.29, 2.51], "Al25": [1.54, 8.59, 3.72], "Al32": [7.79, 0.49, 2.05], "Al33": [0.84, 10.28, 11.33], "Al38": [3.96, 8.95, 5.89], "Al39": [4.73, 0.61, 5.22], "Al42": [6.54, 2.46, 3.26], "O58": [5.24, 9.95, 5.11], "O59": [2.77, 7.82, 8.41], "O62": [8.9, 7.32, 9.99], "O68": [5.48, 3.87, 2.59], "O70": [1.0, 8.38, -0.09], "O71": [4.88, 7.55, 6.56], "O73": [5.34, 2.31, 4.63], "O77": [3.03, 9.47, 3.09], "O79": [3.17, 0.84, 4.25], "O85": [2.38, 8.27, 5.43], "O88": [2.55, 10.84, 11.1], "O91": [10.84, 8.74, 2.1], "O96": [3.43, 10.42, 6.72], "O100": [6.83, 0.63, 3.53], "O102": [7.63, 7.95, 7.42], "O103": [0.32, 7.29, 7.28], "Ge110": [3.24, 9.79, 9.79]}}]}